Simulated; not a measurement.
{"formula": "Sc3I7Cl", "space_group": "Cm", "property": "relaxed structure and formation energy", "method": {"name": "r²SCAN+rVV10", "program": "our DFT code", "known_error": "On layered crystals in our tests, it missed measured formation enthalpies by 0.08 eV per atom and volumes by 1.9% on average. Its competing phases and elements may have used any of our builds. Put on one zero, their energies agreed within 0.13 meV per atom in nine of ten, but about one magnetic run in fifty ended in another state."}, "notes": ["A learned potential took the relaxation's first steps, and DFT finished it. No distortion of lower symmetry was looked for, except any that an order of spins or orbitals brings, so the crystal may be unstable against one.", "The values with spin–orbit coupling rest on a further run, with no atom moved and the spins started along c. All the others leave it out. In our tests on six compounds, our DFT code and VASP differed by 0.01 eV per atom on average in the coupling's effect on the formation energy.", "The hull is built from a list of measured and predicted phases of these elements, in the same method. Most of those were relaxed by a learned potential and then loosely by DFT, which in a few left the potential's cell as it was.", "In our tests the cohesive energies of 22 transition metals missed by 0.4 eV per atom on average, and a compound carries its elements' errors in proportion.", "The states at the Fermi level are averaged over about 0.1 eV.", "A label such as Sc1 counts that element's sites, in the structure's order.", "The formation energy is relative to hcp Sc (ferromagnetic in r²SCAN+rVV10, unlike the real metal; the moments lower that metal by about 40 meV per Sc atom), solid I₂ and Cl₂ molecules.", "Our list of phases has no other structure of this formula, so none was compared.", "Without a U, r²SCAN+rVV10 can turn an insulating oxide or halide with moments into a metal.", "r²SCAN+rVV10 can give a metal moments that are too large, or that the real one lacks, and can choose the wrong order."], "caution": "Some of these results are doubtful; see the notes after them.", "values": {"formation_energy_eV_per_atom": -1.507, "energy_above_hull_meV_per_atom": 29, "cohesive_energy_eV_per_atom": 3.7, "band_gap_eV": 0.0, "states_at_fermi_level_per_eV_per_atom": 0.38, "unenhanced_sommerfeld_coefficient_mJ_per_K2_per_mol_of_atoms": 0.89, "density_g_per_cm3": 4.56, "volume_Å3_per_atom": 35.07, "magnetic_order": "ferromagnetic", "kind_of_order_is_decided_in_this_method": false, "net_moment_μB_per_formula_unit": 1.0, "formation_energy_with_spin_orbit_eV_per_atom": -1.491, "band_gap_with_spin_orbit_eV": 0.0, "states_at_fermi_level_with_spin_orbit_per_eV_per_atom": 0.38, "dimensions_of_bonding": 2, "is_polar": true, "nearest_neighbours_Å": {"Sc–Cl": 2.63, "Sc–I": 2.86}, "neighbours": {"Sc1 and Sc2": "1 Cl at 2.63 to 2.64 Å and 5 I at 2.86 to 2.95 Å [ScClI₅ octahedron, angles 88 to 95°]", "I1, I2, I4 and I5": "2 Sc at 2.86 to 2.89 Å (87 to 92° apart)", "I3": "3 Sc at 2.95 Å", "Cl": "3 Sc (2 at 2.63 and 1 at 2.64 Å)"}, "shortest_distances_of_other_pairs_Å": {"Sc–Sc": 3.95}, "lowest_mixture_of_other_formulas": [{"formula": "ScI3", "space_group": "R-3", "share_of_atoms": 0.711, "formation_energy_eV_per_atom": -1.437, "structure_is_by_analogy": true}, {"formula": "Sc12I25", "space_group": "P-1", "share_of_atoms": 0.153, "formation_energy_eV_per_atom": -1.326, "structure_is_from": "the Materials Project"}, {"formula": "ScCl2", "space_group": "R3m", "share_of_atoms": 0.136, "formation_energy_eV_per_atom": -2.289, "structure_is_from": "Alexandria"}], "energy_above_that_mixture_meV_per_atom": 29}, "structure": {"cell": {"a": 14.014, "b": 8.083, "c": 9.772, "beta": 135.81}, "sites": [["Sc", "2a", 0, 0, 0], ["Sc", "4b", 0.2427, 0.2442, 0.9973], ["I", "2a", 0.4524, 0, 0.2454], ["I", "2a", 0.54, 0, 0.7535], ["I", "2a", 0.9556, 0, 0.2533], ["I", "4b", 0.2047, 0.2506, 0.25], ["I", "4b", 0.2896, 0.2511, 0.7532], ["Cl", "2a", 0.0643, 0, 0.8041]], "relaxed_in": "r²SCAN+rVV10", "before_relaxation": {"source": "a calculated one from the Alexandria database", "space_group": "Cm", "cell": {"a": 14.194, "b": 8.187, "c": 10.321, "beta": 133.36}, "sites": [["Sc", "2a", 0, 0, 0], ["Sc", "4b", 0.2438, 0.2441, 0.9996], ["I", "2a", 0.4414, 0, 0.2279], ["I", "2a", 0.5533, 0, 0.7759], ["I", "2a", 0.9447, 0, 0.2311], ["I", "4b", 0.1941, 0.2481, 0.2286], ["I", "4b", 0.2999, 0.2531, 0.776], ["Cl", "2a", 0.075, 0, 0.8248]]}}, "notes_on_the_results": {"notes": ["Through its 5 I and 1 Cl, each Sc shares edges with 4 Sc.", "The strongest bonds, judged by their lengths, form layers, and the shortest contact between those is I–I at 4.14 Å.", "The magnetic order is undecided, since the lowest states are too close to rank with confidence.", "Its Fermi level lies about 0.3 eV above a gap of about 1.7 eV, with 1 electron between them for every 11 atoms."]}, "run_times": {"relaxation_and_ground_state": ["The learned potential PET-MAD, first guess at the structure, which DFT may not use (11 atoms): 9 s on 4 vCPUs (AMD EPYC).", "Our DFT code, r²SCAN+rVV10 single point, 2 runs (11 atoms): 22 s (72 k-points, light settings) and 32 s (3×3×3 k-mesh, spin-polarised) on 4 vCPUs (Intel Xeon).", "Our DFT code, r²SCAN+rVV10 single point, 18 runs (spin-polarised, light settings): from 13 s (11 atoms, 72 k-points) to 46 s (22 atoms, 40 k-points) on 16 vCPUs, summing to 7.9 min.", "Our DFT code, r²SCAN+rVV10 relaxation, 4 runs (spin-polarised): from 82 s (11 atoms, 96 k-points, 6 steps) to 3.1 min (22 atoms, 128 k-points, 3 steps) on 16 vCPUs (Intel Xeon), summing to 8.0 min.", "Our DFT code, r²SCAN+rVV10 single point with band energies, 2 runs (11 atoms, 256 k-points, spin-polarised): 74 s (bands at 21 k-points) and 2.6 min (bands at 185 k-points) on 16 vCPUs (Intel Xeon).", "Our DFT code, r²SCAN+rVV10 single point with density of states (11 atoms, 45 k-points, 360-point k-mesh for the density of states, spin-polarised): 56 s on 16 vCPUs (Intel Xeon).", "Our DFT code, r²SCAN+rVV10+SOC single point with density of states (11 atoms, 45 k-points, 360-point k-mesh for the density of states): 3.4 min on 16 vCPUs (Intel Xeon).", "Together these used 6.5 vCPU-hours."]}}